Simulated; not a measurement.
{"formula": "Na2LiCoF6", "space_group": "I4/m", "property": "spin–orbit splittings at the band edges", "method": {"name": "r²SCAN with spin–orbit coupling", "program": "dft", "known_error": "In our tests on 11 semiconductors with no atom heavier than tellurium, r²SCAN's split-off energies were typically 5% under the measured ones (in Carrier and Wei, arXiv:cond-mat/0403409), while its gaps are usually too narrow, and its spin splittings have had only one test against measurement (Sakano et al., arXiv:1205.3005)."}, "notes": ["The bands, and so the gap, were made self-consistent with spin–orbit coupling, with no atom moved.", "The crystal has an inversion, which with time reversal keeps every level twofold, so no band's spins are split.", "Coordinates of k are in the reciprocal axes of the conventional cell.", "The remaining notes are on the crystal's structure and ground state.", "In a compound of low-spin Fe, Co or Ni without moments, the gap in r²SCAN+U can be too wide as well as too narrow."], "structure": {"cell": {"a": 5.256, "c": 7.614}, "sites": [["Na", "4d", 0, 0.5, 0.25], ["Li", "2a", 0, 0, 0], ["Co", "2b", 0, 0, 0.5], ["F", "4e", 0, 0, 0.2589], ["F", "8h", 0.2008, 0.3195, 0]], "relaxed_in": "r²SCAN+U (U = 2.3 eV on Co)", "starting_structure": "a calculated one from the Open Quantum Materials Database"}, "values": {"r²SCAN_gap_without_the_coupling_eV": 2.53, "r²SCAN_gap_with_the_coupling_eV": 2.5, "valence_top_at": "zone-boundary point k = (0.5, 0.5, 0)", "conduction_bottom_at": "zone-boundary point k = (0, 0, 1)", "valence_spin_splitting_meV": 0, "valence_spin_splitting_coefficient_α_eV_Å": 0, "conduction_spin_splitting_meV": 0, "conduction_spin_splitting_coefficient_α_eV_Å": 0}, "ground_state": {"method": "r²SCAN+U", "program": "dft", "energy_above_hull_meV_per_atom": 13, "magnetic_order": "none"}, "notes_on_the_results": {"notes": ["Without the coupling, neither edge is a threefold level that lies clear of the other bands, so no split-off energy is given.", "The remaining notes are on the crystal's structure and ground state.", "The crystal's relaxation began in space group Fm-3m with 10 atoms in the primitive cell, and didn't keep that symmetry."]}, "run_times": {"this_property": ["r²SCAN single point, 2 runs: 14 s (20 atoms, 45 k-points) and 14 s (10 atoms, 7×7×7 k-mesh) on 4 vCPUs (Intel Xeon).", "r²SCAN single point (20 atoms, 192 k-points): 9 s on 16 vCPUs (Intel Xeon).", "r²SCAN single point with band energies, 3 runs (10 atoms, 90 k-points): from 6 s (bands at 20 k-points) to 17 s (bands at 160 k-points) on 4 vCPUs (Intel Xeon), summing to 31 s.", "r²SCAN+SOC single point with band energies (10 atoms, 90 k-points, with a search for the band edges over many further k-points): 9 s on 16 vCPUs (Intel Xeon).", "Together these used 8.7 vCPU-minutes."]}}